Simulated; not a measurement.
{"formula": "BaZnSbH", "space_group": "P3m1", "property": "spin–orbit splittings at the band edges", "method": {"name": "r²SCAN with spin–orbit coupling", "program": "dft", "known_error": "In our tests on 11 semiconductors with no atom heavier than tellurium, r²SCAN's split-off energies were typically 5% under the measured ones (in Carrier and Wei, arXiv:cond-mat/0403409), while its gaps are usually too narrow, and its spin splittings have had only one test against measurement (Sakano et al., arXiv:1205.3005)."}, "notes": ["The bands, and so the gap, were made self-consistent with spin–orbit coupling, with no atom moved.", "Coordinates of k are in the reciprocal axes of the conventional cell.", "The remaining notes are on the crystal's structure and ground state.", "The gap in r²SCAN is typically 20 to 30% too narrow, by our tests.", "With spin–orbit coupling a gap in r²SCAN is usually too narrow, so it needn't be nearer the real one than the gap without."], "structure": {"cell": {"a": 4.563, "c": 5.22}, "sites": [["Ba", "1a", 0, 0, 0], ["Zn", "1b", "1/3", "2/3", 0.4201], ["Sb", "1c", "2/3", "1/3", 0.5353], ["H", "1b", "1/3", "2/3", 0.0945]], "relaxed_in": "r²SCAN", "starting_structure": "a calculated one from the Alexandria database"}, "values": {"r²SCAN_gap_without_the_coupling_eV": 1.35, "r²SCAN_gap_with_the_coupling_eV": 1.17, "valence_top_at": "A", "conduction_bottom_at": "near k = (0.01, 0, 0)", "valence_split_off_energy_eV": 0.5, "valence_spin_splitting_meV": 0, "valence_spin_splitting_coefficient_α_eV_Å": "under 0.05", "conduction_spin_splitting_meV": 7, "conduction_spin_splitting_coefficient_α_eV_Å": 0.42}, "ground_state": {"method": "r²SCAN", "program": "dft", "energy_above_hull_meV_per_atom": 0, "magnetic_order": "none"}, "notes_on_the_results": {"notes": ["Without the coupling, the valence edge at A has three levels within 143 meV. With it, the second pair of levels there lies 138 meV lower than the first, and the third 585 meV lower. That fits one threefold level which the crystal field has split, with a split-off energy of 502 meV, though the levels' orbitals weren't examined.", "Without the coupling, the conduction edge isn't a threefold level that lies clear of the other bands, so it gets no split-off energy.", "Spins at the valence edge: the band's two branches lie within 1 meV of each other. Near A they have no splitting that is linear in k, or one with a coefficient under 0.05 eV Å. The fit gives about 0.008, which is too small to be resolved here.", "Spins at the conduction edge: the band's two branches lie 6.9 meV apart. The edge lies 0.008 Å⁻¹ from Γ, where time reversal makes them meet, and 1.3 meV lower than the band there. Near Γ they part by 2αk, with a linear coefficient α of 0.42 eV Å across [0 0 1] and next to nothing along it. The spins circle round the point at right angles to k, in Rashba's pattern. Their component along any one axis makes up at most 50% of their squared length, with each direction of k weighted by its splitting squared. Rashba's pattern makes up 100% of the spins' squared length, with the same weights."]}, "run_times": {"this_property": ["r²SCAN+SOC single point with band energies (4 atoms, 5×5×5 k-mesh, with a search for the band edges over many further k-points): 10 s on 16 vCPUs (Intel Xeon)."]}}